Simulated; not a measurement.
{"formula": "Ni5PtSe8", "space_group": "F-43m", "property": "plasma frequency and Fermi velocity", "method": {"name": "r²SCAN", "program": "The DFT code and BoltzTraP2 26.3.1", "known_error": "In our tests on 28 metals, its plasma frequencies missed the measured ones by 13% in the median and were mostly too high, most of all in the magnets Fe and FeSn, at 1.7 and 2.6 times the measured."}, "notes": ["BoltzTraP2 interpolated the bands from 45 irreducible k-points. The sums over the Fermi surface are at 300 K, without spin–orbit coupling. The plasma frequency is Drude's, unscreened. All electrons are taken to have one mean free path λ, which isn't calculated. Correlations that make electrons heavier are left out.", "These are the figures of the magnetic order that is given, and can change much with that order.", "The remaining notes are on the crystal's structure and ground state.", "Without a U, r²SCAN can turn an insulating sulfide or selenide with moments into a metal, as r²SCAN did GaV₄S₈ in our tests, though most such metals had no gap in HSE06 either."], "caution": "The crystal's structure or ground state is in some doubt; see the notes after the results.", "structure": {"cell": {"a": 10.038}, "sites": [["Ni", "4a", 0, 0, 0], ["Ni", "16e", 0.626, 0.626, 0.626], ["Pt", "4c", 0.25, 0.25, 0.25], ["Se", "16e", 0.3884, 0.3884, 0.3884], ["Se", "16e", 0.8667, 0.8667, 0.8667]], "relaxed_in": "r²SCAN", "starting_structure": "a calculated one from the Alexandria database"}, "values": {"plasma_frequency_eV": 3.24, "rms_fermi_velocity_1e5_m_per_s": 3.97, "resistivity_times_mean_free_path_1e-16_ohm_m2": 20.7, "spin_polarisation_of_current_percent": 23}, "ground_state": {"method": "r²SCAN", "program": "dft", "energy_above_hull_meV_per_atom": 41, "magnetic_order": "ferrimagnetic"}, "notes_on_the_results": {"notes": ["The mean plasma frequency is 2.54 eV for the majority spin and 2.02 eV for the minority spin, which add in squares. In these sums the two spins have 0.29 and 0.17 states per eV and atom, with root-mean-square velocities of 3.91 and 4.09 × 10⁵ m/s. With one relaxation time, the current's spin polarisation is 23%, in favour of the majority spin.", "The remaining notes are on the crystal's structure and ground state.", "DFT often gives a metal weak moments that the real one lacks, so this one's may not be real."]}, "run_times": {"this_property": ["r²SCAN single point with band energies, 3 runs (14 atoms, 7×7×7 k-mesh, spin-polarised): from 28 s (bands at 20 k-points) to 3.6 min (bands at 320 k-points) on 16 vCPUs (Intel Xeon), summing to 4.6 min.", "BoltzTraP2, band interpolation and Boltzmann transport, 2 runs (14 atoms, 15 bands): 8 s (20 irreducible k-points) and 8 s (45 irreducible k-points) on 4 vCPUs (AMD EPYC).", "Together these used 75 vCPU-minutes."]}}